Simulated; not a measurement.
{"formula": "Fe3NiRh2", "space_group": "Cmmm", "property": "magnetocrystalline anisotropy and orbital moments", "method": {"name": "r²SCAN with spin–orbit coupling, in the projected form, by second variation, summed by tetrahedra, without the spins' canting", "program": "dft", "known_error": "On 20 ferromagnetic metals in our tests, given their measured structures and orders, it had the measured easy direction for 16 and the anisotropy constant within a factor of two for 10, but another order can reverse its sign. r²SCAN has no unique form for spins that can tilt. On 60 random magnets with small cells, in the DFT code but with smearing, older PAW data and coarser k-meshes, the spin–orbit part in its multicollinear form, which we trust less, differed from the projected form's by a median of 21%, and had the other sign for 6."}, "notes": ["The anisotropy is for 0 K, and includes the dipolar energy. We haven't tested the orbital moments against measurements.", "An element's sites are numbered as they come in the structure.", "The remaining notes are on the crystal's structure and ground state.", "r²SCAN puts the magnetic metals Cr, Fe and Co too low in energy beside many of their compounds, so one that has been made can seem unstable, most of all where that element is among its competing phases.", "r²SCAN can give a metal moments that are too large, or that the real one lacks, and can choose the wrong order."], "caution": "Some of these results are doubtful; see the notes after them.", "values": {"anisotropy_constant_MJ_per_m3": 0.0058, "anisotropy_energy_meV_per_magnetic_atom": 0.0007, "hard_axis": "b", "direction_is_clear_of_the_k_point_error": false, "spin_magnetisation_T": 1.88, "orbital_moments_μB": {"spins along a": {"Fe1": 0.063, "Fe2": 0.064, "Ni": 0.048, "Rh1": 0.061, "Rh2": 0.065, "Rh3": 0.06}, "spins along c": {"Fe1": 0.063, "Fe2": 0.062, "Ni": 0.064, "Rh1": 0.06, "Rh2": 0.064, "Rh3": 0.061}}}, "structure": {"cell": {"a": 4.031, "b": 12.085, "c": 6.325}, "sites": [["Fe", "4k", 0, 0, 0.247], ["Fe", "8n", 0, 0.3303, 0.2434], ["Ni", "4i", 0, 0.1689, 0], ["Rh", "2b", 0.5, 0, 0], ["Rh", "2c", 0.5, 0, 0.5], ["Rh", "4j", 0, 0.1665, 0.5]], "relaxed_in": "r²SCAN", "starting_structure": "a calculated one from the Alexandria database"}, "ground_state": {"method": "r²SCAN", "program": "dft", "energy_above_hull_meV_per_atom": 79, "magnetic_order": "ferromagnetic"}, "notes_on_the_results": {"notes": ["Spin–orbit coupling is added to the collinear state by second variation. In r²SCAN the spin moments within atomic spheres are Fe1 3.34, Fe2 3.29, Ni 0.92, Rh1 1.02, Rh2 1.00, Rh3 0.95 μB. The magnetic atoms are taken to be those of Fe1, Fe2 and Ni.", "The easiest direction comes out as a. Spins along c cost 0.0007 meV per magnetic atom more, and along b, the hardest, 0.0304. The barrier between the first two is K = 0.0058 MJ/m³, to within about 0.0331 from the k-points and how they are summed. K is too near its error, so which direction is easier isn't settled.", "In meV per magnetic atom, the energy along c less that along a is made of −0.0089 from spin–orbit coupling in second variation with smearing, +0.0018 from removing the smearing and +0.0078 from the dipolar fields between the atoms (without a sample's shape). Half the change in each element's spin–orbit energy is Fe +0.0775, Ni +0.0064, Rh −0.0907. That splits what two elements cause together equally between them, and would add up to the first part if second order were exact.", "Orbital moments are means over a site's atoms, projected on orthogonalised (Löwdin) atomic orbitals, in second variation, and positive where parallel to the atom's spin.", "The anisotropy field 2|K|/M would be 0.0077 T and the hardness 0.05, but no field, magnetic hardness or energy product is given as a value, since K's sign isn't settled.", "The elements' parts nearly cancel, so second variation may be far off a self-consistent result.", "The dipolar part is summed over the spin density of the run without spin–orbit coupling. It leaves out each atom's field on itself, taking an atom to be all the points that lie nearest to it. With touching spheres as the atoms, it would be +0.0074 meV per magnetic atom, in place of +0.0078.", "In its projected form, r²SCAN sees the spin density only along the direction that is being tested, so a tilt of the spins away from that direction has no exchange field. Symmetry lets the spins cant when they lie along some of these directions. The projected form leaves out the energy of that canting, which can exceed the whole anisotropy, and reverse its sign.", "The finest k-mesh has 2,400 points. The directions' energies are summed on it by tetrahedra, which have no smearing but converge more slowly with the k-mesh. The density, the spin and orbital moments and the elements' shares have a Gaussian smearing of 0.1 eV. The PAW data and the cutoff, of 561 eV, are the defaults of the DFT code.", "The remaining notes are on the crystal's structure and ground state.", "The crystal's relaxation moved far from the starting structure.", "The ground state leaves out spin–orbit coupling, which is strong on Rh, and can change or remove the moments, and with them the order and any gap."]}, "run_times": {"this_property": ["r²SCAN single point (12 atoms, 300 k-points, spin-polarised): 24 s on 8 vCPUs (Intel Xeon).", "NumPy and SciPy, dipolar sum over the spin density: 4 s on 8 vCPUs (Intel Xeon).", "r²SCAN single point with force-theorem magnetic anisotropy, continued from the converged state (12 atoms, 300 k-points, 2,400-point k-mesh for the non-self-consistent bands, spin-polarised): 3.4 min on 8 vCPUs (Intel Xeon).", "Together these used 31 vCPU-minutes."]}}